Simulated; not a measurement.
{"formula": "La12InSi5", "space_group": "Immm", "property": "plasma frequency and Fermi velocity", "method": {"name": "r²SCAN", "program": "The DFT code and BoltzTraP2 26.3.1", "known_error": "In our tests on 28 metals, its plasma frequencies missed the measured ones by 13% in the median and were mostly too high, most of all in the magnets Fe and FeSn, at 1.7 and 2.6 times the measured."}, "notes": ["BoltzTraP2 interpolated the bands from 439 irreducible k-points. The sums over the Fermi surface are at 300 K, without spin–orbit coupling. The plasma frequency is Drude's, unscreened. All electrons are taken to have one mean free path λ, which isn't calculated. Correlations that make electrons heavier are left out.", "These are the figures of the magnetic order that is given, and can change much with that order."], "caution": "The crystal's structure or ground state is in some doubt; see the notes after the results.", "structure": {"cell": {"a": 9.941, "b": 10.284, "c": 10.861}, "sites": [["La", "8l", 0, 0.1991, 0.2696], ["La", "8m", 0.2928, 0, 0.1813], ["La", "8n", 0.2342, 0.3201, 0], ["In", "2a", 0, 0, 0], ["Si", "2c", 0.5, 0.5, 0], ["Si", "4h", 0, 0.3815, 0.5], ["Si", "4j", 0.5, 0, 0.39]], "relaxed_in": "r²SCAN", "starting_structure": "a calculated one from the Alexandria database"}, "values": {"plasma_frequency_eV": 1.37, "rms_fermi_velocity_1e5_m_per_s": 1.62, "resistivity_times_mean_free_path_1e-16_ohm_m2": 46.6, "lowest_plasma_frequency_eV": 1.19, "highest_plasma_frequency_eV": 1.6, "resistivity_times_mean_free_path_along_best_axis_1e-16_ohm_m2": 36.0, "resistivity_times_mean_free_path_along_worst_axis_1e-16_ohm_m2": 58.4, "spin_polarisation_of_current_percent": -16}, "ground_state": {"method": "r²SCAN", "program": "dft", "energy_above_hull_meV_per_atom": 22, "magnetic_order": "ferromagnetic", "kind_of_order_is_decided_in_this_method": false}, "notes_on_the_results": {"notes": ["The plasma frequency is 1.60 eV along b, 1.28 along c and 1.19 along a, with a root mean square of 1.37.", "The resistivity times λ is 36.0 × 10⁻¹⁶ Ω m² along b, 51.4 along c and 58.4 along a, with a harmonic mean of 46.6.", "The mean plasma frequency is 0.89 eV for the majority spin and 1.04 eV for the minority spin, which add in squares. In these sums the two spins have 0.50 and 0.35 states per eV and atom, with root-mean-square velocities of 1.37 and 1.92 × 10⁵ m/s. With one relaxation time, the current's spin polarisation is 16%, in favour of the minority spin.", "The remaining notes are on the crystal's structure and ground state.", "The magnetic order is undecided, since the lowest states are too close to rank with confidence. DFT often gives a metal weak moments that the real one lacks, so this one's may not be real."]}, "run_times": {"this_property": ["r²SCAN single point with band energies, 7 runs (18 atoms, 192 k-points, spin-polarised): from 92 s (bands at 38 k-points) to 4.4 min (bands at 320 k-points) on 16 vCPUs (AMD EPYC), summing to 22 min.", "BoltzTraP2, band interpolation and Boltzmann transport, 4 runs (18 atoms, 23 bands): from 4 s (38 irreducible k-points) to 8 s (439 irreducible k-points) on 4 vCPUs (AMD EPYC), summing to 22 s.", "Together these used 5.8 vCPU-hours."]}}